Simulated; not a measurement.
{"material": "amorphous SiO₂/largely crystalline HfO₂ with an oxide layer of 75% Sn and 25% Y", "family": "dipole layers between amorphous silica and largely crystalline hafnia", "design": {"dopant": "Sn", "codopant": "Y", "share": 25}, "added_cations_1e14_per_cm2": {"Sn": 5.44, "Y": 1.81}, "method": "Learned potentials made this structure. NEP89 quenched the two films, and PET-MAD relaxed them, and then, with every mass set to 25 u, melted the middle of the stack at 5000 K, held it at 3200 K for 4.5 ps, cooled it to 1400 K in 9 ps and then to 100 K, and relaxed it. r²SCAN at 500 eV (PAW, Γ point, dipole correction) then relaxed it for up to 12 steps, towards 0.12 eV/Å. Atoms tagged 0 stayed where the potentials put them, and those tagged 2 moved as one body. The undoped stacks' and crystalline oxides' values were calculated beforehand in the DFT code, with the same PAW files. A threshold shift is the vacuum step of a blank, which is the same stack with a layer of HfO₂, less this stack's.", "check_against_measurements": "This method missed its check: for six elements, differences between mean shifts were 0.32 V off, where 0.25 was allowed and predicting no change gives 0.44. That supports a large change's direction, and not its size. The other quantities are unchecked. No measured shift was compared for Sn. Measured with Y alone, in other stacks: −0.14 V for 0.1 nm of its oxide, and −0.22 V for 0.7 nm (Zheng et al., IEEE Transactions on Electron Devices, 2022).", "limits": "There is no silicon channel, gate metal or fixed charge, and the layer was put at the interface by hand. The potentials have no explicit long-range electrostatics. PET-MAD's energies favour large dipoles more than r²SCAN's do, so it probably exaggerates differences between layers. The slab's free faces can set its gap. The melt's height is fixed by an assumed volume for each oxide, which the added thickness mostly repeats.", "note": "This is one small glass. Its step scatters from glass to glass by 0.6 to 1.2 V, depending on the layer, so only the mean of many is a prediction. A state's shares are as the DFT code divides it among the atoms, and another division would give other shares.", "zero_of_the_shifts": "The blank only adds HfO₂ to HfO₂, which should shift nothing, yet its vacuum step lies 0.26 ± 0.05 V from that of the stack with no layer, for an unknown cause. So the zero of these shifts is unsure by about that much, and those from the blank were mostly more negative than the measured ones. This layer's mean shift is negative from the blank and positive from the stack with no layer, so the calculation doesn't show which way it moves a threshold.", "threshold_shift_of_all_cells_V": {"mean": -0.056, "standard_error": 0.067, "cells": 123, "mean_from_the_stack_with_no_layer": 0.187}, "r2SCAN": {"vacuum_step_hafnia_less_silica_eV": 0.073, "slab_gap_eV": 1.66, "highest_filled_state_shares": {"O": 0.63, "Si": 0.0, "Hf": 0.05, "Sn": 0.32, "Y": 0.0}, "lowest_empty_state_shares": {"O": 0.58, "Si": 0.02, "Hf": 0.04, "Sn": 0.35, "Y": 0.0}, "threshold_shift_V": -1.496, "largest_force_left_eV_per_angstrom": 0.074, "dopants": {"Sn": {"effective_coordination_number": 4.81, "oxygen_bond_angstrom": 2.07, "share_of_its_oxygens_on_Si": 0.3, "share_of_its_oxygens_on_Hf": 0.61}, "Y": {"effective_coordination_number": 5.67, "oxygen_bond_angstrom": 2.266, "share_of_its_oxygens_on_Si": 0.64, "share_of_its_oxygens_on_Hf": 0.64}}, "Si_O_Si_bridges": 39, "oxygens_on_one_Si": 18, "O_O_bonds": 1}, "structure_from_the_learned_potentials": {"cell_angstrom": [10.5, 10.5, 29.0], "elements": "O O Si O O O O O O Si Si O Si Si Si O O O Si O O O Si O O O Si Si O O Si O O O Si O Si O O Si O O O O O Si O Si O Si Si O O Si Si Si O O O O O Si O O O O Si Si O O O O Hf Hf O Hf O O Hf O Hf O O Hf Hf O Hf O Hf O O O O O O Hf O O O O O Hf O Hf O O Hf Hf O O Hf O O O O O O O O O Hf O O O O Hf O O Hf Hf Hf O O Hf O Hf Hf O O O O O Hf O O O O O O Sn Y O O O O Sn O Y Sn Sn O O O Sn O Sn O", "tags": "10000100011111010100010000011110100100011101110110011100100100010010101011121212111122212122221111112211112121212221212212112212111122222222112211111111111111111111111", "positions_angstrom": [[5.25, 4.183, 10.0], [2.27, 1.735, 8.207], [4.449, 5.534, 6.009], [8.019, 7.15, 5.017], [8.524, 3.012, 6.241], [0.469, 4.888, 10.296], [5.318, 6.712, 5.269], [0.569, 9.319, 8.457], [6.514, 10.289, 7.507], [2.887, 0.755, 9.326], [2.276, 7.898, 11.662], [5.692, 8.563, 9.431], [10.014, 2.593, 14.804], [0.77, 1.249, 11.446], [6.81, 8.898, 8.325], [7.716, 4.683, 13.668], [5.598, 1.404, 5.644], [8.332, 9.061, 9.006], [6.651, 0.181, 5.909], [6.735, 7.722, 7.215], [9.37, 0.597, 7.66], [7.008, 6.525, 16.47], [8.494, 4.187, 7.354], [1.124, 5.967, 8.132], [9.398, 8.479, 6.708], [2.342, 7.92, 6.986], [1.857, 1.486, 6.619], [9.895, 3.726, 10.016], [4.257, 1.378, 9.873], [2.738, 6.55, 12.388], [8.991, 4.485, 12.694], [7.057, 4.287, 8.054], [4.883, 1.567, 12.429], [2.818, 5.676, 5.915], [5.484, 4.293, 8.399], [3.917, 4.305, 12.295], [4.62, 2.615, 6.142], [8.17, 0.663, 5.472], [8.886, 5.684, 6.938], [5.188, 8.116, 10.929], [1.24, 8.611, 12.7], [5.103, 6.502, 11.049], [1.88, 10.378, 6.387], [3.658, 8.691, 11.264], [0.077, 2.339, 10.516], [1.531, 5.911, 9.683], [4.791, 5.529, 7.605], [4.26, 5.126, 10.919], [6.901, 2.062, 10.556], [1.972, 9.331, 7.621], [1.638, 6.504, 6.666], [8.72, 4.063, 11.117], [1.664, 1.561, 12.827], [5.396, 1.527, 10.947], [9.27, 1.555, 6.337], [6.573, 7.714, 5.595], [1.469, 7.404, 10.333], [0.367, 1.914, 6.06], [4.869, 4.063, 5.41], [5.514, 0.317, 17.59], [4.868, 2.918, 7.743], [9.285, 6.987, 6.055], [3.149, 9.836, 8.613], [6.69, 0.499, 10.664], [9.59, 3.572, 8.382], [6.321, 9.27, 5.122], [7.312, 9.085, 14.783], [9.541, 9.507, 7.964], [1.863, 0.492, 10.537], [3.066, 2.214, 5.822], [2.999, 5.305, 9.914], [0.346, 6.641, 5.664], [1.65, 7.369, 16.751], [2.031, 1.732, 18.768], [3.185, 5.999, 20.346], [3.143, 0.734, 22.446], [2.65, 0.089, 14.71], [8.392, 9.826, 21.967], [5.031, 1.282, 19.312], [6.641, 7.421, 23.98], [9.704, 2.855, 17.564], [8.787, 2.814, 19.616], [0.456, 3.216, 15.931], [8.472, 0.797, 19.656], [10.142, 5.982, 22.457], [3.138, 4.607, 23.931], [8.396, 3.317, 23.554], [3.553, 8.158, 16.641], [4.894, 8.568, 23.551], [9.458, 6.003, 15.544], [1.394, 7.098, 22.165], [4.891, 1.852, 22.16], [4.893, 7.1, 22.162], [3.14, 9.858, 23.914], [8.883, 9.504, 18.791], [8.364, 4.725, 19.774], [10.088, 5.641, 20.248], [0.72, 3.351, 18.784], [4.586, 5.419, 17.761], [1.641, 5.938, 17.98], [10.141, 7.42, 23.98], [3.143, 5.981, 22.457], [3.25, 0.945, 20.198], [1.532, 4.959, 19.738], [4.792, 1.299, 15.237], [5.69, 3.096, 19.175], [6.642, 5.984, 22.454], [4.736, 4.76, 19.79], [10.146, 2.167, 23.974], [3.059, 3.467, 14.773], [8.393, 8.571, 23.552], [8.028, 9.573, 16.14], [8.398, 4.576, 21.974], [1.397, 1.851, 22.155], [1.388, 9.823, 21.967], [6.612, 5.612, 20.227], [6.645, 9.863, 23.923], [2.648, 10.478, 17.838], [4.898, 9.824, 21.968], [10.147, 4.61, 23.931], [9.791, 9.959, 17.048], [3.143, 2.164, 23.98], [10.317, 0.542, 20.364], [10.096, 0.944, 14.865], [4.888, 4.574, 21.975], [4.892, 3.317, 23.555], [8.421, 8.286, 13.827], [6.643, 4.61, 23.925], [10.15, 7.068, 14.174], [3.908, 10.319, 16.462], [0.869, 10.206, 13.903], [0.335, 1.056, 17.706], [8.391, 7.1, 22.163], [10.144, 0.732, 22.447], [6.642, 2.17, 23.976], [1.393, 8.567, 23.552], [6.642, 0.735, 22.448], [3.145, 7.418, 23.983], [10.142, 9.861, 23.922], [8.394, 1.851, 22.161], [1.593, 6.393, 14.89], [3.036, 3.548, 19.655], [1.395, 3.316, 23.553], [1.393, 4.572, 21.972], [0.343, 8.834, 15.34], [7.191, 0.027, 13.97], [0.562, 8.578, 17.863], [6.298, 8.691, 11.906], [4.406, 5.583, 15.159], [3.5, 1.753, 13.791], [8.018, 9.845, 12.083], [8.341, 1.254, 17.629], [5.778, 8.614, 15.171], [3.507, 2.278, 17.424], [8.564, 2.868, 15.561], [7.789, 4.859, 15.742], [8.53, 4.556, 17.729], [6.9, 1.322, 15.9], [2.971, 5.288, 13.821], [0.028, 8.8, 20.066], [9.938, 3.249, 13.326], [9.91, 5.833, 12.684], [6.6, 0.643, 20.314], [5.171, 7.009, 16.323], [10.183, 0.23, 12.115], [4.322, 3.832, 16.477], [6.217, 3.518, 16.065]]}, "structure_after_r2SCAN": {"cell_angstrom": [10.5, 10.5, 29.0], "elements": "O O Si O O O O O O Si Si O Si Si Si O O O Si O O O Si O O O Si Si O O Si O O O Si O Si O O Si O O O O O Si O Si O Si Si O O Si Si Si O O O O O Si O O O O Si Si O O O O Hf Hf O Hf O O Hf O Hf O O Hf Hf O Hf O Hf O O O O O O Hf O O O O O Hf O Hf O O Hf Hf O O Hf O O O O O O O O O Hf O O O O Hf O O Hf Hf Hf O O Hf O Hf Hf O O O O O Hf O O O O O O Sn Y O O O O Sn O Y Sn Sn O O O Sn O Sn O", "tags": "10000100011111010100010000011110100100011101110110011100100100010010101011121212111122212122221111112211112121212221212212112212111122222222112211111111111111111111111", "positions_angstrom": [[5.274, 4.191, 9.999], [2.27, 1.735, 8.207], [4.449, 5.534, 6.009], [8.019, 7.15, 5.017], [8.524, 3.012, 6.241], [0.572, 4.866, 10.282], [5.318, 6.712, 5.269], [0.569, 9.319, 8.457], [6.514, 10.289, 7.507], [2.929, 0.764, 9.317], [2.359, 7.925, 11.632], [5.7, 8.58, 9.423], [10.253, 2.765, 14.691], [0.874, 1.345, 11.457], [6.81, 8.898, 8.325], [7.886, 4.823, 13.631], [5.598, 1.404, 5.644], [8.334, 9.056, 8.991], [6.651, 0.181, 5.909], [6.735, 7.722, 7.215], [9.37, 0.597, 7.66], [7.271, 6.752, 16.209], [8.494, 4.187, 7.354], [1.124, 5.967, 8.132], [9.398, 8.479, 6.708], [2.342, 7.92, 6.986], [1.857, 1.486, 6.619], [9.946, 3.754, 10.001], [4.329, 1.346, 9.823], [2.839, 6.555, 12.308], [9.127, 4.634, 12.63], [7.057, 4.287, 8.054], [5.004, 1.697, 12.347], [2.818, 5.676, 5.915], [5.484, 4.293, 8.399], [4.012, 4.36, 12.293], [4.62, 2.615, 6.142], [8.17, 0.663, 5.472], [8.886, 5.684, 6.938], [5.268, 8.153, 10.944], [1.362, 8.669, 12.675], [5.211, 6.533, 11.041], [1.88, 10.378, 6.387], [3.739, 8.72, 11.254], [0.112, 2.358, 10.49], [1.592, 5.931, 9.676], [4.791, 5.529, 7.605], [4.319, 5.184, 10.922], [6.967, 2.123, 10.391], [1.972, 9.331, 7.621], [1.638, 6.504, 6.666], [8.783, 4.167, 11.076], [1.84, 1.698, 12.782], [5.485, 1.59, 10.862], [9.27, 1.555, 6.337], [6.573, 7.714, 5.595], [1.532, 7.431, 10.309], [0.367, 1.914, 6.06], [4.869, 4.063, 5.41], [5.86, 0.516, 17.512], [4.868, 2.918, 7.743], [9.285, 6.987, 6.055], [3.149, 9.836, 8.613], [6.79, 0.569, 10.632], [9.59, 3.572, 8.382], [6.321, 9.27, 5.122], [7.54, 9.244, 14.841], [9.541, 9.507, 7.964], [1.923, 0.536, 10.539], [3.066, 2.214, 5.822], [3.077, 5.357, 9.882], [0.346, 6.641, 5.664], [1.916, 7.523, 16.658], [2.378, 1.886, 18.793], [3.676, 6.21, 20.236], [3.658, 0.977, 22.35], [2.882, 0.214, 14.671], [8.908, 10.068, 21.871], [5.455, 1.46, 19.258], [7.156, 7.663, 23.884], [10.124, 3.077, 17.462], [9.274, 3.062, 19.522], [0.749, 3.441, 15.737], [8.964, 1.058, 19.624], [10.657, 6.224, 22.361], [3.654, 4.85, 23.835], [8.911, 3.56, 23.457], [3.791, 8.308, 16.587], [5.409, 8.811, 23.455], [9.726, 6.123, 15.441], [1.909, 7.34, 22.069], [5.406, 2.095, 22.064], [5.408, 7.342, 22.066], [3.655, 10.1, 23.818], [9.339, 9.754, 18.788], [8.862, 4.973, 19.696], [10.584, 5.882, 20.145], [1.166, 3.582, 18.646], [5.003, 5.616, 17.706], [2.081, 6.11, 17.874], [10.656, 7.662, 23.884], [3.658, 6.223, 22.361], [3.701, 1.135, 20.157], [2.017, 5.154, 19.672], [5.062, 1.44, 15.167], [6.088, 3.274, 19.038], [7.157, 6.227, 22.358], [5.214, 4.939, 19.748], [10.661, 2.41, 23.878], [3.317, 3.582, 14.772], [8.908, 8.814, 23.456], [8.321, 9.772, 16.139], [8.913, 4.819, 21.878], [1.912, 2.094, 22.059], [1.903, 10.066, 21.871], [7.096, 5.812, 20.129], [7.16, 10.106, 23.827], [3.053, 10.658, 17.834], [5.413, 10.067, 21.872], [10.662, 4.852, 23.835], [10.12, 10.182, 16.999], [3.658, 2.407, 23.884], [10.91, 0.836, 20.22], [10.349, 1.12, 14.803], [5.403, 4.816, 21.878], [5.407, 3.559, 23.459], [8.558, 8.395, 13.834], [7.158, 4.853, 23.829], [10.336, 7.222, 14.073], [4.258, 10.436, 16.412], [1.088, 10.328, 13.873], [0.737, 1.274, 17.56], [8.906, 7.343, 22.067], [10.66, 0.975, 22.351], [7.158, 2.413, 23.88], [1.908, 8.81, 23.455], [7.158, 0.977, 22.352], [3.66, 7.66, 23.887], [10.657, 10.104, 23.826], [8.909, 2.094, 22.064], [1.783, 6.557, 14.795], [3.473, 3.731, 19.646], [1.91, 3.559, 23.457], [1.908, 4.815, 21.876], [0.527, 8.978, 15.256], [7.407, 0.156, 13.967], [0.945, 8.812, 17.757], [6.381, 8.773, 11.889], [4.571, 5.766, 15.125], [3.705, 1.884, 13.785], [8.13, 9.926, 12.095], [8.743, 1.472, 17.585], [5.983, 8.885, 15.295], [3.826, 2.477, 17.406], [8.837, 3.044, 15.495], [8.052, 5.014, 15.697], [8.893, 4.765, 17.634], [7.194, 1.505, 15.895], [3.118, 5.377, 13.827], [0.592, 9.08, 19.986], [10.112, 3.398, 13.206], [10.024, 5.998, 12.577], [7.084, 0.906, 20.219], [5.407, 7.147, 16.305], [10.319, 0.313, 12.15], [4.602, 4.012, 16.463], [6.476, 3.695, 16.0]]}, "run_times": ["melt and quench of 2 cells with the learned potential PET-MAD, 64 runs (167 atoms): 2,192 to 5,399 s each on 4 vCPUs (AMD EPYC, Intel Xeon).", "r²SCAN relaxation, 127 runs (167 atoms): 117 to 1,279 s each on 16 vCPUs (AMD EPYC, Intel Xeon).", "HSE06 single point, 4 runs (167 atoms): 496 to 995 s each on 16 vCPUs (AMD EPYC, Intel Xeon)."]}